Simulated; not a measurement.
{"formula": "Ba2GaWO6", "space_group": "R-3m", "property": "a calculation that gave no result", "of": {"calculation": "magnetocrystalline anisotropy", "settings": {"functional": "r2SCAN", "self-consistent": true}}, "method": {"name": "magnetocrystalline anisotropy, for the crystal as relaxed in r²SCAN+U (U = 3 eV on W)", "program": "dft"}, "notes": ["The remaining notes are on the crystal's structure and ground state.", "The gap in r²SCAN+U may be too narrow, but a U on Mo or W can also open a gap in a crystal that is really a metal.", "The magnetic orders were compared without spin–orbit coupling, which is strong on W, and can change which is lowest.", "r²SCAN+U can choose the wrong magnetic order, or give one to a crystal that really has none.", "A U can give moments to a compound with one d electron that really has none, as it does the metal SrVO₃, and VO₂, whose ions really pair."], "caution": "The crystal's structure or ground state is in some doubt; see the notes after the results.", "structure": {"cell": {"a": 5.806, "c": 28.214}, "sites": [["Ba", "6c", 0, 0, 0.1278], ["Ba", "6c", 0, 0, 0.2832], ["Ga", "6c", 0, 0, 0.405], ["W", "3a", 0, 0, 0], ["W", "3b", 0, 0, 0.5], ["O", "18h", 0.1534, 0.8466, 0.4565], ["O", "18h", 0.1647, 0.8353, 0.0388]], "relaxed_in": "r²SCAN+U (U = 3 eV on W)", "starting_structure": "a calculated one from the Alexandria database"}, "ground_state": {"method": "r²SCAN+U", "program": "dft", "energy_above_hull_meV_per_atom": 86, "magnetic_order": "ferromagnetic"}, "notes_on_the_results": {"notes": ["The anisotropy is not settled, since with spin–orbit coupling it is left with under 0.1 eV of gap. The finest k-mesh has 64 points, with a smearing of 0.05 eV.", "The remaining notes are on the crystal's structure and ground state.", "The lowest calculated mixture of competing phases rests on the fitted energy of W, with which that metal's compounds are usually off by 0.1 eV for each of its atoms, and seldom by over 0.3. Alloys and other metal-rich compounds of W are left out in r²SCAN+U, and one of them might lower the mixture."]}, "run_times": {"this_calculation": ["r²SCAN single point with force-theorem magnetic anisotropy, stopped by an error (20 atoms, 32 k-points, spin-polarised): 24 s on 16 vCPUs (AMD EPYC).", "r²SCAN single point, 2 runs (20 atoms, spin-polarised): 29 s (32 k-points) and 35 s (64 k-points) on 4 vCPUs (AMD EPYC).", "pymatgen, Ewald sums of magnetic dipoles: 1 s on 4 vCPUs (AMD EPYC).", "r²SCAN+SOC single point (20 atoms, 64 k-points): 67 s on 16 vCPUs (AMD EPYC).", "Together these used 29 vCPU-minutes."]}}